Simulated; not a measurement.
{"formula": "InGa2Al2", "space_group": "C2/m", "property": "orbital make-up of the electronic states", "method": {"name": "r²SCAN, with Löwdin's projections of the states", "program": "our DFT code", "known_error": "In our tests on 61 crystals, our DFT code and VASP agreed within 0.05 eV on a centre and 1 point on a share nine times in ten, but another choice of orbitals often changes a share by 10 to 60% of itself, and typically moves a centre by 0.1 eV, or by 0.3 for an early metal's d and 0.7 for a metal's p."}, "notes": ["Our DFT code projects the states on free atoms' orbitals, made orthogonal by Löwdin's method, and our own script averages over energy, so counts and shares are approximate.", "A shell's centre is the mean energy of the middle 80% of its filled states, over all its element's atoms, and its marks are the means around their 10% and 90% points. Its count includes its share of the bonds, so a formally empty shell has one too.", "Energies are from the Fermi level, and states are counted down to −17 eV. A shell may have gaps between its marks, so its centre is a mean and needn't be a level. Weight in a distant band can pull a mark far out, and the centre too.", "Densities of states are of both spins, and are converged to about 5%, except beside narrow peaks and in dips. Those at the Fermi level are averaged over about 0.1 eV, so beside a steep edge they take in its tail.", "The rest of the states lies in shells that aren't named, such as most elements' outer s, or in no orbital, as between the atoms.", "These states are calculated without spin–orbit coupling, which would split In 5p."], "values": {"filled_shells": {"In 5s": {"electrons_per_atom": 1.3, "centre_eV": -3.99, "lower_mark_eV": -7.8, "upper_mark_eV": -0.8}, "In 5p": {"electrons_per_atom": 1.3, "centre_eV": -4.0, "lower_mark_eV": -9.3, "upper_mark_eV": -0.7}, "Ga 4s": {"electrons_per_atom": 1.1, "centre_eV": -6.56, "lower_mark_eV": -9.9, "upper_mark_eV": -2.1}, "Ga 4p": {"electrons_per_atom": 2.3, "centre_eV": -3.54, "lower_mark_eV": -7.9, "upper_mark_eV": -0.7}, "Al 3p": {"electrons_per_atom": 1.9, "centre_eV": -4.19, "lower_mark_eV": -8.8, "upper_mark_eV": -0.8}}, "states_at_the_fermi_level_per_eV_per_atom": 0.32, "mean_states_per_eV_per_atom_in_ranges_from_the_fermi_level": {"−1.5 to 0 eV": 0.37, "−0.3 to 0 eV": 0.32, "0 to 0.3 eV": 0.32, "0 to 1.5 eV": 0.34}, "shares_at_the_fermi_level_percent": {"Ga 4p": 31, "Al 3p": 26, "In 5p": 13, "In 5s": 12, "Ga 4s": 7, "the rest": 12}, "states_at_the_fermi_level_per_eV_per_atom_of_its_element": {"In 5s": 0.19, "In 5p": 0.2, "Ga 4s": 0.056, "Ga 4p": 0.25, "Al 3p": 0.21}}, "structure": {"cell": {"a": 5.783, "b": 6.331, "c": 6.145, "beta": 117.33}, "sites": [["In", "2a", 0, 0, 0], ["Ga", "4i", 0.4318, 0, 0.7773], ["Al", "4h", 0, 0.2204, 0.5]], "relaxed_in": "r²SCAN", "starting_structure": "a calculated one from the Alexandria database"}, "ground_state": {"method": "r²SCAN", "program": "our DFT code", "energy_above_hull_meV_per_atom": 67, "magnetic_order": "none"}, "notes_on_the_results": {"notes": ["Within 1.5 eV of the Fermi level the density of states, per eV and atom and averaged over about 0.1 eV, is highest (0.46) at the upper end of that range. Within 1.5 eV of the Fermi level it is lowest (0.29) at +0.55 eV."]}, "run_times": {"this_property": ["Our DFT code, r²SCAN single point with density of states (5 atoms, 567 k-points, 3,468-point k-mesh for the density of states): 15 s on 16 vCPUs (AMD EPYC)."]}}